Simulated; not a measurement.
{"formula": "Li5Hg3", "space_group": "Cmmm", "property": "Bader charges", "method": {"name": "r²SCAN, with Bader's analysis of the density", "program": "our DFT code", "known_error": "In our tests on over 100 crystals, our DFT code's and VASP's mean charges of an element differed by 0.01 e in the median, and by about 0.3 e at most, in perchlorates, where our DFT code's match a calculation with all the electrons."}, "notes": ["Sites are numbered by element in the order of the structure's list, and are given only where an element's atoms differ by 0.05 e or more.", "A Bader charge is not an oxidation state: in a salt it's usually smaller, and in an alloy it also counts how the atoms share the space.", "Our own script averages the atoms' charges, and gives any maximum of the density on a bond between two like atoms of a non-metal or metalloid to those atoms.", "Electrons between the atoms, as in an electride, count as an atom's unless the density has a maximum there.", "The values leave out spin–orbit coupling."], "values": {"mean_charges_e": {"Li": 0.85, "Hg": -1.42}, "charges_of_unlike_sites_e": {"Hg1": -1.55, "Hg2": -1.36}, "mean_basin_volumes_Å3": {"Li": 3.8, "Hg": 40.2}}, "structure": {"cell": {"a": 6.662, "b": 9.17, "c": 4.572}, "sites": [["Li", "2a", 0, 0, 0], ["Li", "4e", 0.25, 0.25, 0], ["Li", "4h", 0.2653, 0, 0.5], ["Hg", "2b", 0.5, 0, 0], ["Hg", "4j", 0, 0.2343, 0.5]], "relaxed_in": "r²SCAN", "starting_structure": "a calculated one from the Alexandria database"}, "ground_state": {"method": "r²SCAN", "program": "our DFT code", "energy_above_hull_meV_per_atom": 6, "magnetic_order": "none"}, "notes_on_the_results": {"notes": ["The remaining notes are on the crystal's structure and ground state.", "The crystal lies 6 meV per atom above another structure of this formula, one built by analogy with a form of LiMg₄Hg₃, in space group R-3m."]}, "run_times": {"this_property": ["Our DFT code, r²SCAN single point with Bader charges (8 atoms, 648 k-points): 7 s on 4 vCPUs (AMD EPYC)."]}}